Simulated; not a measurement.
{"material": "amorphous Sn₂₉Al₂₅In₂₄Ga₂₂ oxide", "nominal_atomic_percent": {"Al": 9.45, "Ga": 8.32, "In": 9.07, "O": 62.19, "Sn": 10.96}, "how_its_cells_were_made": "The learned potential PET-MAD-S 1.6 cooled 6 melts of about 100 atoms (starting temperature 3700 to 4300 K) at 82 to 95 K/ps, with its pressure corrected to DFT's, to 45% of their starting temperature, and then to 300 K in a few ps. VASP, in r²SCAN+rVV10 without spin, then relaxed each glass's atoms and volume at 0 K. Springs kept the hot anions from pairing. So fast a quench leaves more disorder than a real glass has, and the composition may really crystallise or unmix.", "cell": "Number 1 of 6. One cell's values scatter about the glass's.", "atoms_in_the_cell": {"Al": 9, "Ga": 8, "In": 9, "O": 61, "Sn": 11}, "structure": {"method": "A learned potential's quench, last relaxed in r²SCAN+rVV10 by our DFT code.", "cubic_cell_side_angstrom": 10.563, "positions_angstrom": {"Al": [[1.25, 1.75, 5.12], [3.94, 0.73, 2.99], [3.25, 10.0, 9.21], [5.45, 3.08, 2.7], [9.54, 6.62, 8.68], [4.44, 1.44, 5.6], [4.47, 2.26, 10.29], [8.91, 0.26, 9.53], [7.64, 2.74, 0.34]], "Ga": [[6.75, 9.68, 6.52], [0.21, 2.24, 9.79], [10.09, 3.59, 7.31], [1.44, 7.45, 0.03], [8.22, 2.68, 3.31], [3.45, 5.41, 10.15], [7.07, 0.2, 2.16], [4.15, 5.34, 5.74]], "In": [[1.24, 7.38, 3.76], [5.93, 6.69, 7.83], [1.66, 6.41, 7.17], [0.83, 9.79, 7.22], [6.65, 2.03, 7.77], [6.61, 7.51, 3.77], [1.96, 3.01, 1.56], [9.29, 7.4, 5.98], [6.45, 9.41, 9.69]], "O": [[6.17, 2.44, 9.81], [4.5, 9.41, 10.34], [8.05, 6.81, 7.78], [7.5, 0.12, 0.36], [2.52, 5.37, 4.15], [5.8, 8.74, 7.86], [3.73, 10.54, 4.68], [10.56, 7.84, 7.76], [5.7, 8.63, 5.25], [0.34, 6.06, 5.46], [2.66, 1.66, 6.16], [8.26, 6.3, 1.96], [9.11, 3.96, 4.35], [7.87, 9.02, 2.68], [9.73, 9.58, 0.07], [0.98, 2.83, 8.26], [10.43, 0.43, 8.58], [7.58, 0.1, 8.3], [5.31, 10.24, 2.44], [2.72, 10.28, 2.1], [1.72, 8.31, 5.68], [7.44, 7.71, 10.47], [2.92, 4.8, 1.3], [6.65, 3.43, 4.05], [3.37, 7.89, 3.49], [8.43, 9.36, 5.84], [5.13, 5.79, 4.23], [4.05, 2.13, 1.48], [3.61, 1.17, 9.16], [6.01, 0.73, 6.16], [3.87, 6.97, 6.68], [0.46, 3.16, 5.82], [5.2, 6.05, 9.75], [0.28, 0.32, 5.43], [8.21, 3.32, 7.0], [1.4, 2.65, 3.55], [0.51, 3.87, 0.21], [2.17, 6.38, 9.25], [10.37, 0.26, 2.62], [7.87, 4.58, 10.51], [4.44, 2.19, 3.91], [7.81, 6.38, 4.96], [9.94, 8.19, 4.09], [0.35, 5.48, 2.59], [3.09, 7.18, 1.01], [7.99, 0.89, 3.72], [1.32, 1.39, 0.41], [3.57, 3.65, 9.57], [6.7, 2.13, 1.83], [2.8, 4.62, 6.8], [0.59, 8.13, 1.68], [10.06, 6.69, 10.41], [5.46, 4.65, 1.8], [4.79, 2.66, 6.95], [2.96, 9.6, 7.53], [5.85, 5.01, 6.65], [5.52, 7.3, 1.96], [8.96, 3.11, 1.71], [1.85, 9.25, 10.1], [10.33, 5.24, 7.97], [8.92, 2.05, 9.82]], "Sn": [[0.57, 4.44, 4.28], [4.07, 8.8, 1.67], [9.0, 8.1, 1.23], [7.43, 4.52, 5.49], [3.69, 8.76, 5.64], [3.87, 5.91, 2.68], [0.89, 10.16, 1.15], [9.41, 10.1, 4.18], [6.59, 5.97, 0.68], [9.65, 4.92, 1.11], [2.95, 2.85, 7.78]]}}, "density": {"method": "The volume that VASP's r²SCAN+rVV10 gave after the learned potential's quench.", "known_error": "It was 4% from the measured density (root mean square) in 45 oxide glasses and dense films.", "g_per_cm3": 5.8}, "thermal_conductivity": {"method": "Calculated by the harmonic theory of Allen and Feldman, in r²SCAN+rVV10 without spin, by our plane-wave PAW DFT code. That relaxed the cell's atoms again at its volume, to 0.003 eV/Å, and found its force constants by perturbation theory, at 500 eV and Γ. They were interpolated to 4×4×4 wavevectors, with the long-ranged forces of the Born charges. A mode's diffusivity sums its couplings to the others by the heat flux, and we gave that sum's delta function a Gaussian's standard deviation of 1.2 meV, which is four spacings of the lower half of the modes. The modes have Bose–Einstein statistics, and the structure is frozen at every temperature. Anharmonicity, the long free paths of sound waves, any electrons' heat and a film's interfaces are left out.", "known_error": "It usually reads low, and it failed its check on films. For about 55 bulk oxide glasses at room temperature, it gave a median 0.8 of the measured value, and 0.65 to 1.1 for eight in ten. About a quarter of those were measured as diffusivities, which we multiplied by our own heat capacities. For 19 oxide and nitride films the median was 0.8 too, but that range was 0.5 to 1.6, and it predicted the changes between one laboratory's films no better than assuming none. In–Zn and In–Ga–Zn oxides read 0.45 to 0.75, and no oxide of Hf or Zr could be checked. Other temperatures are nearly unchecked, and the cold values can be much lower still, as Si₃N₄'s was at 100 K.", "cautions": ["Some of these results are doubtful; see the notes after them."], "at_300_k_w_per_m_k": 0.862, "along_x_y_and_z_at_300_k_w_per_m_k": [0.915, 0.85, 0.822], "by_temperature_w_per_m_k": {"100 K": 0.445, "150 K": 0.604, "200 K": 0.72, "250 K": 0.803, "300 K": 0.862, "400 K": 0.937, "500 K": 0.979, "600 K": 1.0}, "notes_on_the_results": {"cautions": ["In this cell, some interpolated modes away from Γ are imaginary, and are left out.", "In this cell, halving or doubling the Gaussian changes the value at 100 K by 13%."]}}, "dielectric_response": {"method": "Perturbation theory in r²SCAN+rVV10 by our DFT code, on a shifted 2×2×2 mesh, with the ions' part from the harmonic modes at Γ. One soft mode can dominate that part in a cell.", "known_error": "These weren't themselves checked against measurements. In 356 oxide cells both constants were a median 2% above those of a method in VASP, whose static constant erred by about 25% against measured oxides. That one was 1.6 to 1.8 times too high for five of nine films with much La or Zr, and only 0.4 to 0.6 of the four highest measured constants, those of Nb₂O₅, SrTa₂O₆, LaLuO₃ and a bismuth borate.", "electronic_dielectric_constant": 3.84, "static_dielectric_constant": 14.8, "mean_born_charges_e": {"Al": 2.93, "Ga": 3.04, "In": 3.29, "O": -2.03, "Sn": 3.98}}, "run_times": ["r²SCAN+rVV10 relaxation, perturbation theory with a field and Allen–Feldman sums in our DFT code (98 atoms): 526 s on 16 vCPUs (AMD EPYC)."]}